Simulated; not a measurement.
{"series": "on bare Ru(0001): ZnEt₂ loses one Et after another, the first as it arrives from the gas", "what_changes": "the number of ligands already lost", "about": "These values are gathered from the members' own records, and the series may have further members that aren't given here. A pair of members is compared in the methods that have both. The methods disagree on it if two put it in opposite orders, each by more than any stated margin, and it's otherwise too close to tell if one is within that margin. Signs are counted likewise. A percentage is null where the mean size is within the margin. Agreement between methods doesn't show that they're right.", "quantities": [{"quantity": "the largest rise on the whole way from the reactants to the products, any desorption included, in eV", "methods_and_checks": [{"for": ["0"], "about": "Plane-wave PAW DFT on slabs in the DFT code, with no zero-point terms. A learned potential proposed the structures, r²SCAN+rVV10 converged them, and any other method is a single point on those. This sort of step missed our check against measurements. Against 10 barriers from the gas to the dissociation of H₂, CH₄ and NH₃ on elemental metals, derived from experiments, r²SCAN+rVV10 was off by 0.34 eV on average (55% of their mean size), and too low in 9. Of 24 differences over 0.3 eV between those cases, r²SCAN+rVV10 had the right sign in 24, and was off by 0.26 eV (35%) on average. Most of the references are for a rigid face, where ours relaxes. That of H₂ on Ru is on the way in from the gas, where ours is a later saddle. No precursor was checked. RPBE has no dispersion term, so can put a state that dispersion binds, as it does a large adsorbed molecule, far too high. The methods' agreement is therefore also counted without it."}, {"for": ["1"], "about": "Plane-wave PAW DFT on slabs in the DFT code, with no zero-point terms. A learned potential proposed the structures, r²SCAN+rVV10 converged them, and any other method is a single point on those. This sort of step hasn't been checked against measurements. Where 17 of our saddles' energies from the gas were set against experiments, mostly for small molecules on silicon and metals, r²SCAN+rVV10 was off by 0.38 eV on average (70% of their mean size), and too low in 16. On the same structures the error was 0.30 eV (55%) in rev-vdW-DF2, 0.28 eV (51%) in RPBE. RPBE has no dispersion term, so can put a state that dispersion binds, as it does a large adsorbed molecule, far too high. The methods' agreement is therefore also counted without it."}], "members": [{"member": "0", "note": "No saddle was found.", "r²SCAN+rVV10": 0.0}, {"member": "1", "r²SCAN+rVV10": 0.38, "rev-vdW-DF2": 0.45, "RPBE": 0.78}]}, {"quantity": "the reaction energy, in eV", "methods_and_checks": [{"for": ["0"], "about": "Plane-wave PAW DFT on slabs in the DFT code, with no zero-point terms. A learned potential proposed the structures, r²SCAN+rVV10 converged them, and any other method is a single point on those. This sort of step missed our check against measurements. Against 10 barriers from the gas to the dissociation of H₂, CH₄ and NH₃ on elemental metals, derived from experiments, r²SCAN+rVV10 was off by 0.34 eV on average (55% of their mean size), and too low in 9. Of 24 differences over 0.3 eV between those cases, r²SCAN+rVV10 had the right sign in 24, and was off by 0.26 eV (35%) on average. Most of the references are for a rigid face, where ours relaxes. That of H₂ on Ru is on the way in from the gas, where ours is a later saddle. No precursor was checked. RPBE has no dispersion term, so can put a state that dispersion binds, as it does a large adsorbed molecule, far too high. The methods' agreement is therefore also counted without it."}, {"for": ["1"], "about": "Plane-wave PAW DFT on slabs in the DFT code, with no zero-point terms. A learned potential proposed the structures, r²SCAN+rVV10 converged them, and any other method is a single point on those. This sort of step hasn't been checked against measurements. Where 17 of our saddles' energies from the gas were set against experiments, mostly for small molecules on silicon and metals, r²SCAN+rVV10 was off by 0.38 eV on average (70% of their mean size), and too low in 16. On the same structures the error was 0.30 eV (55%) in rev-vdW-DF2, 0.28 eV (51%) in RPBE. RPBE has no dispersion term, so can put a state that dispersion binds, as it does a large adsorbed molecule, far too high. The methods' agreement is therefore also counted without it."}], "members": [{"member": "0", "r²SCAN+rVV10": -2.73, "rev-vdW-DF2": -2.37, "RPBE": -1.01}, {"member": "1", "r²SCAN+rVV10": -0.26, "rev-vdW-DF2": -0.24, "RPBE": 0.32}], "agreement": {"margin": 0.03, "all methods but RPBE": {"on_each_member's_sign": {"agree": 2, "disagree": 0}, "on_each_pair's_order": {"agree": 1, "disagree": 0}}, "all methods": {"on_each_member's_sign": {"agree": 1, "disagree": 1}, "on_each_pair's_order": {"agree": 1, "disagree": 0}}, "rev-vdW-DF2 against r²SCAN+rVV10": {"on_each_member's_sign": {"agree": 2, "disagree": 0}, "on_each_pair's_order": {"agree": 1, "disagree": 0}, "mean_difference": 0.19, "mean_absolute_difference_as_percent_of_the_mean_size": 12.7, "mean_absolute_difference_in_changes_between_members_as_percent_of_their_mean_size": 13.8}, "RPBE against r²SCAN+rVV10": {"on_each_member's_sign": {"agree": 1, "disagree": 1}, "on_each_pair's_order": {"agree": 1, "disagree": 0}, "mean_difference": 1.15, "mean_absolute_difference_as_percent_of_the_mean_size": 76.9, "mean_absolute_difference_in_changes_between_members_as_percent_of_their_mean_size": 46.2}}}]}